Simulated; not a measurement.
{"formula": "Cs2InSn2Br7", "space_group": "I4/mmm", "property": "band gap", "method": {"name": "HSE06, without phonons or spin–orbit coupling, but for the values that name the coupling", "program": "dft", "known_error": "In our tests on 31 oxides and halides of Zn, Cd, Ga, In, Ge, Sn or Sb, HSE06's gap was nearly always narrower than the measured one, by 0.55 eV on average."}, "notes": ["The change that spin–orbit coupling makes to the gap is from HSE06 made self-consistent with it.", "If this is a halide perovskite, its gap with the coupling is far too narrow: in our tests by 0.5 eV with germanium, and in static cubic cells by 1.1 to 2.1 with tin and 1.5 with lead.", "Coordinates of k are in the reciprocal axes of the conventional cell."], "values": {"band_gap_eV": 1.43, "gap_type": "direct", "valence_top_at": "zone-boundary point k = (0.5, 0.5, 0)", "conduction_bottom_at": "zone-boundary point k = (0.5, 0.5, 0)", "least_direct_gap_eV": 1.43, "band_gap_with_spin_orbit_eV": 1.2, "least_direct_gap_with_spin_orbit_eV": 1.2}, "structure": {"cell": {"a": 5.728, "c": 28.979}, "sites": [["Cs", "4e", 0, 0, 0.1777], ["In", "2a", 0, 0, 0], ["Sn", "4e", 0, 0, 0.4005], ["Br", "2b", 0, 0, 0.5], ["Br", "4e", 0, 0, 0.2998], ["Br", "8g", 0, 0.5, 0.091]], "relaxed_in": "r²SCAN+rVV10", "starting_structure": "a calculated one from the Alexandria database"}, "ground_state": {"method": "r²SCAN+rVV10", "program": "dft", "energy_above_hull_meV_per_atom": 108, "band_gap_eV": 1.14, "band_gap_with_spin_orbit_eV": 0.93, "magnetic_order": "none"}, "notes_on_the_results": {"notes": ["The valence bands are as high at the zone-boundary point k = (0.5, 0.5, 0.5), to within 0.01 eV."]}, "run_times": {"this_property": ["HSE06 single point with band energies, 2 runs (12 atoms): 14 s (9 k-points, bands at 2 k-points) and 39 s (49 k-points, bands at 3 k-points) on 16 vCPUs (Intel Xeon).", "HSE06+SOC single point with band energies (12 atoms, 9 k-points, bands at 2 k-points): 77 s on 16 vCPUs (Intel Xeon).", "Together these used 35 vCPU-minutes."]}}